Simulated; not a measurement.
{"formula": "GaSb", "crystal": "GaSb", "space_group": "F-43m", "property": "how much a point defect lowers the lattice thermal conductivity", "of": {"defect": "Zn between the atoms", "charge": 0, "unpaired_electrons": 0, "masses_amu": {"Zn": 65.4}, "1e20_per_cm3_as_percent_of_the_atoms": 0.29}, "series": ["Defects between the atoms in GaSb, at a charge of 0, as scatterers of heat", "Zn between the atoms in GaSb, at each charge, as a scatterer of heat", "Zn between the atoms in different crystals, at a charge of 0, as a scatterer of heat"], "method": {"programs": "VASP 6.6.1 for the forces, phono3py 4.13 for three-phonon scattering and the Boltzmann equation, FourPhonon 1.3 for four-phonon scattering, and our own scripts for the sum over the three lowest branches, isotope scattering (by Tamura's formula), relaxations, force constants and T-matrix", "steps": ["The defect's spin and starting structure were taken from a separate search of ours in VASP, among several structures. ", "It was relaxed in r²SCAN in supercells of 64 and 216 sites, and from r²SCAN's structure in HSE06 and in PBEsol in 64, each at that method's own lattice constants. Since one k-point can distort a defect in the small supercell, r²SCAN relaxed it there with 4 symmetric ones, and the force that one alone then leaves was taken out of the other two methods' relaxations. Its distances and stretching constants are given for the large supercell in r²SCAN, and for the small one in the other two.", "In each of those, force constants were calculated for the guest and its first neighbours, and for any far-moved or spin-bearing atoms and their neighbours, by moves of ±0.02 Å, with symmetry used for equivalent atoms. HSE06 and PBEsol take the change from the small supercell to the large one from r²SCAN. Further out, to about 12 Å, the change in the force constants comes from the defect's strain and the pure crystal's third-order constants.", "Each phonon's rate of scattering is the T-matrix's, which holds to all orders for one defect in an endless crystal (after Mingo and others, 2010). It's averaged over the defect's orientations, multiplied by the concentration, and added to the phonon's other rates. A rate that is given for a frequency is a weighted mean over the phonons within about 12% of it, each scaled to it as the fourth power (or within about 20% and as the square, for the pure crystal's). So near a sharp resonance it can be far from the rate at that very frequency. Mass and bonds interfere, so their separate parts don't add up to the whole. A resonance here is a frequency at which one scattering channel's phase shift rises through an odd multiple of π/2, where that channel scatters as strongly as it can. It may be sharp or very broad, and is counted only if the shift goes on by at least 0.1π before it falls back. The shifts are found with the crystal's spectrum smoothed over about 0.2% of its highest frequency, so a resonance that needs a sharper feature of that spectrum, such as a flat band's edge, isn't counted. In 200 tests on coarser grids of frequencies and wavevectors, 96% gave the same result within 3%. In the others the lowest resonance moved by up to 60%, or was found on only one grid.", "The pure crystal was relaxed in each method, at 0 K and with no thermal expansion. HSE06's was relaxed in r²SCAN with the hybrid's change in the forces and stress added, as found in a supercell of 64 atoms.", "Its harmonic force constants come from moving each atom by ±0.02 Å, in r²SCAN in a supercell of 216 atoms. HSE06's and PBEsol's are those, plus the method's own difference from r²SCAN in 64 atoms. Each supercell has one k-point, away from Γ, and a cutoff of 420 eV. The host's Ga has its d shell in the PAW core. The dipoles' long-range part has VASP's Born charges in PBEsol, and the electronic permittivity in r²SCAN from our DFT code. It's multiplied by 1.07 in HSE06 and 0.92 in PBEsol, as fitted to their distant force constants.", "Its third- and fourth-order constants were fitted to the forces in small, randomly shaken supercells, in r²SCAN and in PBEsol. HSE06 has no fit of its own. It takes r²SCAN's, with the third order multiplied by 1.07, the ratio of the two methods' cubic forces in one shaken supercell.", "The conductivity is the lattice's alone, with three-phonon, four-phonon and natural isotope scattering, and is a mean over directions unless one is named. Relaxation times were summed over a mesh of 29,791 wavevectors, except in the three lowest branches, which our own script summed over 6,000 distinct ones that crowd towards Γ. There the three- and four-phonon rates are interpolated, with the three-phonon ones near Γ calculated on meshes two and four times as fine. For longer waves than were calculated, both are taken to fall as the square of the frequency. What the full solution of the Boltzmann equation adds to the relaxation times' result was taken from a mesh of 9,261 wavevectors, and the tunnelling between branches was added."], "known_error": "This method missed our pass mark against measurements at 300 K. For 11 impurities that give few free carriers, r²SCAN's added thermal resistivity is typically off by a factor of 1.6, either way, where the mark was 1.5. The worst three are off by 2.5 to 3, and the conductivity itself typically by 22%. Of 21 pairs of their samples that differ clearly, 15 are in the right order. A twelfth impurity gave no result. No interstitial is in that check. The change in the force constants is cut off beyond the nearest atoms, in every method alike. Against r²SCAN's own forces for a frozen sound wave, on ten dopants, that put the bonds' part of the scattering off by about 10% in the middle of the acoustic band, and by a typical factor of 1.5 (2.7 at worst) at the lowest frequencies tested, either way. Against published calculations of 12 defects, r²SCAN's added resistivity is within 40% for nine. For three shallow dopants it's about two to four times smaller than theirs, which we haven't explained."}, "structure": {"host": {"sites_in_r²SCAN": [["Ga", "4a", 0.0, 0.0, 0.0], ["Sb", "4c", 0.25, 0.25, 0.25]], "starting_structure": "a calculated one from the Materials Project"}, "the_guest's_place_in_r²SCAN_as_fractions_of_the_cell": [0.25, 0.25, 0.75], "nearby_atoms_in_r²SCAN_in_Å_from_the_guest_with_x_along_a_and_y_in_the_plane_of_a_and_b": [["Zn", 0.0, 0.0, 0.0], ["Ga", -1.57, -1.57, 1.57], ["Ga", 1.57, 1.57, 1.57], ["Ga", -1.57, 1.57, -1.57], ["Ga", 1.57, -1.57, -1.57], ["Sb", 0.0, 0.0, 3.1], ["Sb", -3.1, 0.0, 0.0], ["Sb", 0.0, 3.1, 0.0], ["Sb", 0.0, -3.1, 0.0], ["Sb", 3.1, 0.0, 0.0], ["Sb", 0.0, 0.0, -3.1]]}, "notes": {"on all the methods": ["These values are for this defect alone, spread at random, with no clusters or precipitates. The higher concentrations may be far more than the crystal can dissolve.", "Spin–orbit coupling is left out.", "In r²SCAN, the added resistivity at 1e20 per cm³ changes by 1.6% without the finest mesh of wavevectors, by relaxation times.", "In the small supercell, one k-point leaves a force of up to 0.13 eV/Å in r²SCAN on the structure that was relaxed with several. So the defect feels its periodic images strongly there, and the other methods' differences from r²SCAN are less sure.", "The pure crystal's band gap closes, or nearly so, at Γ in PBEsol. The supercells' k-points avoid Γ, and have a gap.", "The pure crystal's own force constants and scattering rates were calculated once beforehand, in 258 core-hours, which the runs below leave out."], "on r²SCAN": ["Left free, it lost some of the symmetry of r²SCAN's structure in the small supercell, but gained only 2 meV by that. The single k-point lacks that symmetry too and is the likely cause, so it was relaxed again with the symmetry held, and that is the structure used."], "on PBEsol": ["Left free, it lost some of the symmetry of r²SCAN's structure in the small supercell, but gained under 1 meV by that. The single k-point lacks that symmetry too and is the likely cause, so it was relaxed again with the symmetry held, and that is the structure used."]}, "run_times": ["r²SCAN relaxation in VASP, 5 runs (65 to 217 atoms): 360 to 3,152 s each on 32 vCPUs (AMD EPYC, Intel Xeon).", "r²SCAN relaxation in VASP (65 atoms): 287 s on 16 vCPUs (Intel Xeon).", "r²SCAN force constants in VASP (65 atoms): 935 s on 16 vCPUs (Intel Xeon).", "the change in the force constants, and the supercell's stability, 4 runs: 1 to 2 s each on 4 vCPUs (AMD EPYC, Intel Xeon).", "r²SCAN force constants in VASP, 3 runs (217 atoms): 1,537 to 1,842 s each on 32 vCPUs (AMD EPYC).", "the T-matrix, and the Boltzmann equation in phono3py, 3 runs: 283 to 414 s each on 16 vCPUs (AMD EPYC, Intel Xeon).", "the scattering's phase shifts, for any resonances, 3 runs: 58 to 71 s each on 16 vCPUs (AMD EPYC).", "HSE06 relaxation in VASP (65 atoms): 1,140 s on 16 vCPUs (AMD EPYC).", "HSE06 force constants in VASP (65 atoms): 1,920 s on 16 vCPUs (AMD EPYC).", "PBEsol relaxation in VASP, 2 runs (65 atoms): 110 to 170 s each on 16 vCPUs (AMD EPYC).", "PBEsol force constants in VASP (65 atoms): 330 s on 16 vCPUs (AMD EPYC)."]}